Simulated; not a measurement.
{"formula": "BiMgFe2O6", "space_group": "R3", "property": "relaxed structure and formation energy", "method": {"name": "r²SCAN+U (U = 2.5 eV on Fe)", "program": "dft", "known_error": "On oxides and halides with a U in our tests, it missed measured formation enthalpies by 0.03 eV per atom and volumes by 1% on average. Its competing phases and elements may have used one too. Put on one zero, their energies agreed within 0.13 meV per atom in nine of ten, but about one magnetic run in fifty ended in another state."}, "notes": ["A learned potential took the relaxation's first steps, and DFT finished it. No distortion of lower symmetry was looked for, except any that an order of spins or orbitals brings, so the crystal may be unstable against one.", "The values with spin–orbit coupling rest on a further run, with no atom moved and the spins started along c. All the others leave it out. In our tests on four compounds of Pb, formation energies lay 0.12 eV per atom below measured enthalpies on average without the coupling, and 0.03 below with it.", "The hull is built from a list of measured and predicted phases of these elements, in the same method. Most of those were relaxed by a learned potential and then loosely by DFT, which in a few left the potential's cell as it was.", "The energies of the metals with a U, and of O₂, F₂ and Cl₂, each have a shift that is fitted to measured formation enthalpies.", "The states at the Fermi level are averaged over about 0.1 eV.", "A label such as Fe1 counts that element's sites, in the structure's order.", "The formation energy is relative to rhombohedral Bi, hcp Mg, Fe's fitted energy and O₂'s fitted energy.", "Our list of phases has no other structure of this formula, so none was compared.", "r²SCAN+U can choose the wrong magnetic order, or give one to a crystal that really has none."], "caution": "Some of these results are doubtful; see the notes after them.", "values": {"formation_energy_eV_per_atom": -1.752, "energy_above_hull_meV_per_atom": 85, "band_gap_eV": 0.0, "states_at_fermi_level_per_eV_per_atom": 0.07, "unenhanced_sommerfeld_coefficient_mJ_per_K2_per_mol_of_atoms": 0.16, "density_g_per_cm3": 6.47, "volume_Å3_per_atom": 11.31, "magnetic_order": "ferrimagnetic", "kind_of_order_is_decided_in_this_method": true, "net_moment_μB_per_formula_unit": 0.94, "formation_energy_with_spin_orbit_eV_per_atom": -1.704, "band_gap_with_spin_orbit_eV": 0.0, "states_at_fermi_level_with_spin_orbit_per_eV_per_atom": 0.07, "dimensions_of_bonding": 3, "is_polar": true, "nearest_neighbours_Å": {"Fe–O": 1.96, "Mg–O": 2.11, "Bi–O": 2.21}, "neighbours": {"Bi": "6 O (3 at 2.21 and 3 at 2.29 Å) [BiO₆ octahedron, angles 74 to 110°]", "Mg": "6 O (3 at 2.11 and 3 at 2.15 Å) [MgO₆ octahedron, angles 77 to 106°]", "Fe1": "6 O (3 at 1.97 and 3 at 2.14 Å) [FeO₆ octahedron, angles 77 to 102°]", "Fe2": "6 O (3 at 1.96 and 3 at 2.10 Å) [FeO₆ octahedron, angles 82 to 99°]", "O1": "2 Fe at 1.97 and 2.10 Å, 1 Mg at 2.11 Å and 1 Bi at 2.29 Å", "O2": "2 Fe at 1.96 and 2.14 Å, 1 Mg at 2.15 Å and 1 Bi at 2.21 Å"}, "shortest_distances_of_other_pairs_Å": {"Mg–Fe": 3.0, "Bi–Fe": 3.01, "Bi–Mg": 3.78, "Fe–Fe": 3.78}, "lowest_mixture_of_other_formulas": [{"formula": "MgFe2O4", "space_group": "P4_122", "share_of_atoms": 0.7, "formation_energy_eV_per_atom": -2.111, "structure_is_from": "the Materials Project"}, {"formula": "BiO2", "space_group": "C2/c", "share_of_atoms": 0.3, "formation_energy_eV_per_atom": -1.199, "structure_is_from": "the Materials Project"}], "energy_above_that_mixture_meV_per_atom": 85}, "structure": {"cell": {"a": 5.295, "c": 13.976}, "sites": [["Bi", "3a", 0, 0, 0], ["Mg", "3a", 0, 0, 0.4919], ["Fe", "3a", 0, 0, 0.2775], ["Fe", "3a", 0, 0, 0.7848], ["O", "9b", 0.0203, 0.6428, 0.5492], ["O", "9b", 0.0208, 0.4052, 0.051]], "relaxed_in": "r²SCAN+U (U = 2.5 eV on Fe)", "before_relaxation": {"source": "a calculated one from the Alexandria database", "space_group": "R3", "cell": {"a": 5.365, "c": 14.14}, "sites": [["Bi", "3a", 0, 0, 0], ["Mg", "3a", 0, 0, 0.4942], ["Fe", "3a", 0, 0, 0.2798], ["Fe", "3a", 0, 0, 0.7856], ["O", "9b", 0.0187, 0.6437, 0.551], ["O", "9b", 0.0223, 0.4024, 0.0529]]}}, "notes_on_the_results": {"notes": ["Through its 6 O, Bi shares a face with 1 Fe, edges with 3 Fe, and corners with 6 Mg and 3 Fe. Through its 6 O, Mg shares a face with 1 Fe, edges with 3 Fe, and corners with 6 Bi and 3 Fe. Through its 6 O, Fe1 shares a face with 1 Mg, edges with 3 Bi, and corners with 3 Mg and 6 Fe (Fe–O–Fe 137 to 145°). Through its 6 O, Fe2 shares a face with 1 Bi, edges with 3 Mg, and corners with 3 Bi and 6 Fe (Fe–O–Fe 137 to 145°).", "Occupations of the d shells' natural orbitals, out of 1 for each spin, with U = 2.5 eV on Fe: Fe1, majority 1.00 × 3, 0.99 × 2 and minority 0.26 × 2, 0.11, 0.09 × 2; Fe2, majority 1.00, 0.99 × 2, 0.98 × 2 and minority 0.26 × 2, 0.11 × 2, 0.10.", "The electrons with a U may settle in several states, and this is the lowest that a search found in this cell.", "It has no gap, as the valence and conduction bands overlap, by at least 0.50 eV.", "With spin–orbit coupling it has no gap, as the valence and conduction bands, of both spins together, overlap by at least 0.51 eV. Without it there is none, as they overlap by at least 0.50 eV. The two overlaps come from different k-points, so a change in them needn't all be the coupling's.", "The crystal comes out as a metal with its U, which suits insulators: a U favours moments, and an order of charges or orbitals that would open a gap can be missed."]}, "run_times": {"relaxation_and_ground_state": ["The learned potential PET-OMat, first guess at the structure, which DFT may not use (10 atoms): 8 s on 4 vCPUs (AMD EPYC).", "r²SCAN+U single point, 8 runs (10 atoms): from 9 s (4×4×4 k-mesh, spin-polarised, light settings) to 22 s (320 k-points, spin-polarised, light settings) on 4 vCPUs (AMD EPYC), summing to 1.9 min.", "r²SCAN+U single point, 10 runs (spin-polarised): from 12 s (10 atoms, 392 k-points, light settings) to 40 s (20 atoms, 200 k-points, light settings) on 16 vCPUs, summing to 3.6 min.", "r²SCAN+U search for the lowest filling of the orbitals, 2 runs (10 atoms, 3×3×3 k-mesh, spin-polarised, light settings): 8 to 16 s each on 4 vCPUs (AMD EPYC).", "r²SCAN+U relaxation, 2 runs (10 atoms, 7×7×7 k-mesh, spin-polarised, 7 steps): 22 to 25 s each on 16 vCPUs (AMD EPYC).", "r²SCAN+U single point with band energies, 4 runs (10 atoms, 800 k-points, spin-polarised): from 12 s (bands at 22 k-points) to 81 s (bands at 1,170 k-points) on 16 vCPUs (AMD EPYC), summing to 2.5 min.", "r²SCAN+U single point with density of states (10 atoms, 196 k-points, 1,568-point k-mesh for the density of states, spin-polarised): 20 s on 16 vCPUs (AMD EPYC).", "r²SCAN+U+SOC single point with density of states (10 atoms, 196 k-points, 1,568-point k-mesh for the density of states): 2.5 min on 16 vCPUs (AMD EPYC).", "r²SCAN+U+SOC single point with band energies (10 atoms, 196 k-points, bands at 17 k-points): 60 s on 16 vCPUs (AMD EPYC).", "Together these used 3.0 vCPU-hours."]}}